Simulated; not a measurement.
{"series": "Loss of PF3 from Cu(PF3)Z as a neutral molecule, in the gas", "what_changes": "the ligand Z, which stays", "about": "These values are gathered from the members' own records, and the series may have further members that aren't given here. A pair of members is compared in the methods that have both. The methods disagree on it if two put it in opposite orders, each by more than any stated margin, and it's otherwise too close to tell if one is within that margin. Signs are counted likewise. A percentage is null where the mean size is within the margin. Agreement between methods doesn't show that they're right.", "quantities": [{"quantity": "the reaction's enthalpy at 298 K, in kJ/mol", "methods_and_checks": ["Single points, in Gaussian bases, on PBE0-D3(BJ) structures, with shared vibrational and spin–orbit terms. CCSD(T) is in a triple-zeta basis, with MP2's correction to quadruple zeta. A member may never have been made. The check that follows covers only the members that are marked as within it. On 25 measured binding enthalpies of neutral ligands (mostly CO on transition metals, and amines and ethers on group 13), ωB97M-V is off by a mean of 13 kJ/mol (12%), and misses the marks that were set beforehand."], "members": [{"member": "CuCp(PF3) (Z = Cp)", "note": "It's within the check. ωB97M-V's reaction energy is 26 kJ/mol below CCSD(T)'s 204 (both electronic), so the main value is unsure.", "ωB97M-V": 168.6, "PBE0-D3(BJ)": 189.3, "r²SCAN-D4": 232.9, "ωB97M(2)": 212.7, "CCSD(T)": 195.1}, {"member": "CuCl(PF3) (Z = Cl)", "note": "It's within the check. ωB97M-V's reaction energy is 26 kJ/mol below CCSD(T)'s 171 (both electronic), so the main value is unsure.", "ωB97M-V": 139.5, "PBE0-D3(BJ)": 154.7, "r²SCAN-D4": 191.3, "ωB97M(2)": 175.5, "CCSD(T)": 165.0}, {"member": "Cu(acac)(PF3) (Z = acac, acetylacetonato)", "note": "It's within the check.", "ωB97M-V": 127.6, "PBE0-D3(BJ)": 141.9, "r²SCAN-D4": 174.9, "ωB97M(2)": 155.0, "CCSD(T)": 137.4}, {"member": "Cu(hfac)(PF3) (Z = hfac, hexafluoroacetylacetonato)", "note": "It's within the check.", "ωB97M-V": 129.1, "PBE0-D3(BJ)": 142.7, "r²SCAN-D4": 175.2, "ωB97M(2)": 156.4, "CCSD(T)": 139.5}, {"member": "Cu(nacnac)(PF3) (Z = nacnac, N,N'-dimethyl-2,4-pentanediiminato)", "note": "It's within the check.", "ωB97M-V": 114.0, "PBE0-D3(BJ)": 126.5, "r²SCAN-D4": 153.9, "ωB97M(2)": 138.8, "CCSD(T)": 116.9}], "agreement": {"margin": 4.0, "all methods": {"on_each_member's_sign": {"agree": 5, "disagree": 0}, "on_each_pair's_order": {"agree": 9, "disagree": 0, "too_close_to_tell": 1}}, "PBE0-D3(BJ) against ωB97M-V": {"on_each_member's_sign": {"agree": 5, "disagree": 0}, "on_each_pair's_order": {"agree": 9, "disagree": 0, "too_close_to_tell": 1}, "mean_difference": 15.3, "mean_absolute_difference_as_percent_of_the_mean_size": 11.2, "mean_absolute_difference_in_changes_between_members_as_percent_of_their_mean_size": 14.9}, "r²SCAN-D4 against ωB97M-V": {"on_each_member's_sign": {"agree": 5, "disagree": 0}, "on_each_pair's_order": {"agree": 9, "disagree": 0, "too_close_to_tell": 1}, "mean_difference": 49.9, "mean_absolute_difference_as_percent_of_the_mean_size": 36.7, "mean_absolute_difference_in_changes_between_members_as_percent_of_their_mean_size": 45.0}, "ωB97M(2) against ωB97M-V": {"on_each_member's_sign": {"agree": 5, "disagree": 0}, "on_each_pair's_order": {"agree": 9, "disagree": 0, "too_close_to_tell": 1}, "mean_difference": 31.9, "mean_absolute_difference_as_percent_of_the_mean_size": 23.5, "mean_absolute_difference_in_changes_between_members_as_percent_of_their_mean_size": 39.1}, "CCSD(T) against ωB97M-V": {"on_each_member's_sign": {"agree": 5, "disagree": 0}, "on_each_pair's_order": {"agree": 9, "disagree": 0, "too_close_to_tell": 1}, "mean_difference": 15.0, "mean_absolute_difference_as_percent_of_the_mean_size": 11.1, "mean_absolute_difference_in_changes_between_members_as_percent_of_their_mean_size": 51.9}}}, {"quantity": "the length of the bond that breaks, in Å", "methods_and_checks": ["Relaxed in PBE0-D3(BJ), in the DFT code. On 33 measured gas-phase bond lengths, PBE0-D3(BJ) is off by a mean of 0.009 Å (0.5%), and passes the marks that were set beforehand."], "members": [{"member": "CuCp(PF3) (Z = Cp)", "PBE0-D3(BJ)": 2.044}, {"member": "CuCl(PF3) (Z = Cl)", "PBE0-D3(BJ)": 2.092}, {"member": "Cu(acac)(PF3) (Z = acac, acetylacetonato)", "PBE0-D3(BJ)": 2.063}, {"member": "Cu(hfac)(PF3) (Z = hfac, hexafluoroacetylacetonato)", "PBE0-D3(BJ)": 2.077}, {"member": "Cu(nacnac)(PF3) (Z = nacnac, N,N'-dimethyl-2,4-pentanediiminato)", "PBE0-D3(BJ)": 2.062}]}]}